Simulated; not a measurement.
{"fragment": "CH2NC", "formula": "C2H2N", "face": "CsCl-type RuSi(110)", "about": "Part of a network of reactions for the thermal atomic layer deposition of RuSi on itself. The slab was cut from the crystal at rev-vdW-DF2's lattice (a = 2.931 Å), and is 6.3 Å thick, with its lowest 50% of atoms held and Ru and Si outermost. In rev-vdW-DF2 it had the lowest surface energy of 8 endings of 5 low-index faces that aren't polar, each in its smallest cell, at chemical potentials midway between those of the film's equilibria with its two neighbouring solids. In rev-vdW-DF2's tests of this slab with Cl, CO and an adatom, a finer k-mesh than the energies' moved an energy of adsorption by up to 0.03 eV (1.5%), a wider cell (where the site was the same) by 0.02 eV (1.1%), and more held layers by 0.04 eV (2.2%), where the percentages are of those energies' mean size. The film is taken to be this form of the crystal, though it may grow in another, or be amorphous.", "method": "Plane-wave PAW DFT. rev-vdW-DF2 made the structures and vibrations, from starts that learned potentials proposed, and r²SCAN+rVV10, optB88-vdW and RPBE are single points on those structures. optB88-vdW is close kin to rev-vdW-DF2, so their agreement shows little, and RPBE has no dispersion, so it binds large fragments too weakly. A star marks what is adsorbed. Each fragment is alone in its cell on a clean face, where a film that grows is crowded and rough. Energies are electronic, with no zero-point energy unless they say so. The slab is Ru32Si32, with its lowest 32 atoms held, in a cell of 0.97 nm² by 22.5 Å, with a dipole correction. Its k-mesh is 2×2 shifted for structures and 3×3 for energies, which are extrapolated from a Gaussian smearing of 0.2 eV. Each energy had a search for lower electronic states. rev-vdW-DF2's also tested for a magnet, and the other methods have spin only where it found one. Free molecules and solids were relaxed in rev-vdW-DF2 too, in cells and meshes of their own, and each method has one cutoff for them and the slab. Atoms count as bonded within 1.22 times the sum of their covalent radii plus 0.1 Å, and hollows of different stacking aren't told apart. Wavenumbers are with the slab held still, so by the reduced mass the stretch of a bond to one of its atoms is too low, by up to about half where that atom is much the lighter.", "search": "The learned potential PET-MAD relaxed 112 starts, which were made by docking it at random sites. It then tried 64 changes to the lowest. Another learned potential relaxed 144 more starts. DFT relaxed 5 of the proposed structures.", "known_errors": ["Against 9 binding energies of H, O and small molecules on Ru, Rh and Ir, derived from measurements, the mean absolute error was 0.33 eV (29% of the mean size) in rev-vdW-DF2, 0.49 (43%) in r²SCAN+rVV10, 0.33 (29%) in optB88-vdW and 0.29 (25%) in RPBE. In rev-vdW-DF2, all of them were too strong. RPBE's error is mostly that of NH₃ and two alkanes, which it binds too weakly or not at all. In rev-vdW-DF2, 7 differences between them of over 0.2 eV (0.61 on average) were 25% off, and 100% had the right sign. So rev-vdW-DF2 missed our pass mark (0.2 eV and 25%, with differences under 50% off and 85% right in sign). Trends between faces are barely tested. No measured case had a halogen, a precursor or a large ligand, or was on Mo or a compound.", "A random 75 early fragments were searched again, about three times as hard and from another seed. In rev-vdW-DF2 that found a state over 0.1 eV lower (3% of a mean formation energy) in 6 of them, by at most 0.8 eV. The larger ones among them had had about 50 to 65 starts on PET-MAD, where later ones have 112."], "first_starts_that_became_something_else_on_PET-MAD": {"cyclo[CCH2N]*": 1}, "formation_energy_eV": {"reaction": "2 CH4(g) + NH3(g) → CH2NC* + 4.5 H2(g)", "rev-vdW-DF2": 3.54, "r²SCAN+rVV10": 3.99, "optB88-vdW": 3.54, "RPBE": 4.56, "range": "1.02 eV, 26% of their mean size (0.45 eV without RPBE)", "signs": "agree"}, "in_rev-vdW-DF2": {"bonded": "C to 2 Ru and 1 Si; N to 1 Ru", "bonds_to_the_slab_Å": {"C1–Si(s)": [1.85], "C1–Ru(s)": [2.04, 2.17], "N2–Ru(s)": [2.12]}, "own_bonds_Å": {"C1–N2": 1.35, "N2–C3": 1.28, "C3–H4": 1.09, "C3–H5": 1.09}, "bader_charge_e": -0.97, "bader_charges_e": {"C1": -0.48, "N2": -1.26, "C3": 0.63, "H4": 0.07, "H5": 0.08}, "work_function_eV": {"clean": 5.14, "with_it": 4.33}, "d_band_centre_of_the_bonded_atoms_when_clean_eV": -1.33, "largest_move_of_a_slab_atom_Å": 0.32, "wavenumbers_cm-1": "87 134 318 330 337 506 531 731 884 1091 1143 1439 1620 3019 3142", "poses_and_their_eV_above_it_on_the_structures_mesh": [["C to 2 Ru and 1 Si; N to 1 Ru", 0.0], ["C to 1 Ru (×2)", 0.21], ["C to 2 Ru and 1 Si; N to 1 Ru; C to 1 Ru", 0.27], ["C to 1 Ru (×2)", 0.29], ["C to 2 Ru and 1 Si; N to 1 Ru; C to 1 Si", 0.45]], "structure_Å": "C1 0.00 0.00 1.08; N2 -0.14 -1.05 1.91; C3 -0.25 -1.25 3.17; H4 -0.21 -0.40 3.86; H5 -0.36 -2.27 3.54; Si(s) -1.31 0.79 0.03; Ru(s) 1.59 0.51 -0.10; Ru(s) -0.08 -1.85 -0.05"}, "run_times": ["a search for a fragment's poses with the learned potential PET-MAD (69 atoms): 266 s on 16 vCPUs (AMD EPYC).", "relaxations with a learned potential, and not DFT (69 atoms): 13 s on one shared H100.", "rev-vdW-DF2 relaxation of a slab, 6 runs (64 to 69 atoms): 22 to 371 s each on 16 vCPUs (AMD EPYC, Intel Xeon).", "rev-vdW-DF2 single point on a slab, with a search for lower electronic states, 3 runs (64 to 69 atoms): 13 to 162 s each on 16 vCPUs (AMD EPYC).", "r²SCAN+rVV10 single point on a slab, with a search for lower electronic states, 2 runs (64 to 69 atoms): 57 to 211 s each on 16 vCPUs (AMD EPYC, Intel Xeon).", "optB88-vdW single point on a slab, with a search for lower electronic states, 2 runs (64 to 69 atoms): 21 to 25 s each on 16 vCPUs (AMD EPYC).", "RPBE single point on a slab, with a search for lower electronic states, 2 runs (64 to 69 atoms): 15 to 20 s each on 16 vCPUs (AMD EPYC).", "rev-vdW-DF2 force constants of an adsorbate by finite differences in the DFT code (69 atoms): 1,153 s on 16 vCPUs (Intel Xeon)."]}